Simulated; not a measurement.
{"formula": "Bi2WO6", "space_group": "Pca2_1", "property": "an insulator's band gap by Slater's half-occupation idea, a semilocal stand-in for GW", "method": {"name": "the DFT-1/2 method, starting from the crystal as relaxed in r²SCAN", "program": "VASP 6.6.1; Quantum ESPRESSO 7.5 for the free atoms' tabulated potentials", "run_in": "PBEsol-1/2", "in_general": "Ferreira, Marques and Teles's method (2008) adds to PBEsol the change in an atom's potential on losing half an electron, cut off to give the widest gap. It is self-consistent, without spin–orbit coupling. Quantum ESPRESSO's atomic code gives that change in the potential, and VASP the levels. Our own scripts trim the change, add it to the PAW data, choose the shells and radii, and find the band edges.", "caveats": ["Its base functional and its rule for d shells were kept here partly because the alternatives overshot measured gaps further, and this crystal may have been among those compared."]}, "values": {"band_gap_in_PBEsol-1/2_in_eV": 4.05, "excess_of_the_least_direct_gap_over_the_band_gap_in_PBEsol-1/2_in_eV": 0}, "structure": {"cell": {"a": 5.48, "b": 16.569, "c": 5.5}, "sites": [["Bi", "4a", 0.0228, 0.0768, 0], ["Bi", "4a", 0.0242, 0.5768, 0.4917], ["W", "4a", -0.0042, 0.7503, 0.0297], ["O", "4a", 0.0701, 0.1422, 0.6092], ["O", "4a", 0.0755, 0.643, 0.0977], ["O", "4a", 0.2149, 0.7694, 0.7952], ["O", "4a", 0.2283, 0.2688, 0.8498], ["O", "4a", 0.2356, 1.0003, 0.2863], ["O", "4a", 0.2352, 0.5005, 0.7766]], "relaxed_in": "r²SCAN", "starting_structure": "a measured one from the Crystallography Open Database"}, "notes_on_the_results": {"notes": ["Band gap in PBEsol-1/2, by VASP, on the structure that r²SCAN gave: 4.05 eV, direct, at Γ.", "In plain PBEsol, the valence top's projection on the atoms' orbitals is 83% O p and 10% Bi s. Bi 6s held at least a quarter of the top at a later stage, once another shell had been corrected. Half an electron was taken from each of O 2p and Bi 6s.", "The radii were scanned on a coarser k-mesh, where plain PBEsol gives a gap of 2.25 eV. Each shell was scanned with the other kept shells corrected. With O 2p's potential cut off at 1.19, 1.39 and 1.63 Å, the gap is 3.97, 4.03 and 3.69 eV, against 2.58 without it, so 1.32 Å was taken, at the peak of a curve through those. With Bi 6s's potential cut off at 2.61 and 3.06 Å, the gap is 3.75 and 4.05 eV, against 2.59 without it, so 3.06 Å was taken, though that is the largest radius that was tried.", "With the correction, the projection is 84% O p and 12% Bi s at the valence top, and 76% W d and 17% O p at the conduction bottom.", "Band gap in r²SCAN itself, by our DFT code in the ground state: 2.57 eV, direct, at Γ."]}, "run_times": {"this_calculation": ["VASP, PBEsol-1/2 ground state and band-edge search, with the coarser runs that choose the correction (36 atoms, 18 k-points): 70 min on 16 vCPUs (AMD EPYC)."]}}